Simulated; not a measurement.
{"formula": "Gd3Ni6Ga2", "space_group": "Im-3m", "property": "orbital make-up of the electronic states", "method": {"name": "r²SCAN, with Löwdin's projections of the states", "program": "our DFT code", "known_error": "In our tests on 61 crystals, our DFT code and VASP agreed within 0.05 eV on a centre and 1 point on a share nine times in ten, but another choice of orbitals often changes a share by 10 to 60% of itself, and typically moves a centre by 0.1 eV, or by 0.3 for an early metal's d and 0.7 for a metal's p."}, "notes": ["Our DFT code projects the states on free atoms' orbitals, made orthogonal by Löwdin's method, and our own script averages over energy, so counts and shares are approximate.", "A shell's centre is the mean energy of the middle 80% of its filled states, over all its element's atoms, and its marks are the means around their 10% and 90% points. Its count includes its share of the bonds, so a formally empty shell has one too.", "r²SCAN puts Gd's filled 4f states about 3 eV too high, and its empty ones too low.", "Energies are from the Fermi level, and states are counted down to −12 eV, or −17 for Gd 5d, Ga 4s and Ga 4p. A shell may have gaps between its marks, so its centre is a mean and needn't be a level. Weight in a distant band can pull a mark far out, and the centre too.", "Densities of states are of both spins, and are converged to about 5%, except beside narrow peaks and in dips. Those at the Fermi level are averaged over about 0.1 eV, so beside a steep edge they take in its tail.", "The rest of the states lies in shells that aren't named, such as most elements' outer s, or in no orbital, as between the atoms. Most metals' empty p shells aren't projected on, so their neighbours' counts and shares take in part of that weight.", "The d shell of Gd is wide enough to take in part of the neighbours' states, so its weight in the filled states and at the Fermi level can be too high.", "These states are calculated without spin–orbit coupling, which would split Gd 4f.", "The remaining notes are on the crystal's structure and ground state.", "r²SCAN can choose the wrong magnetic order in a metal."], "caution": "The crystal's structure or ground state is in some doubt; see the notes after the results.", "structure": {"cell": {"a": 8.884}, "sites": [["Gd", "12e", 0.2927, 0, 0], ["Ni", "24h", 0, 0.3348, 0.3348], ["Ga", "8c", 0.25, 0.25, 0.25]], "relaxed_in": "r²SCAN", "starting_structure": "a calculated one from the Materials Project"}, "values": {"filled_shells": {"Gd 5d": {"electrons_per_atom": 2.3, "centre_eV": -2.54, "lower_mark_eV": -5.8, "upper_mark_eV": -0.5}, "Gd 4f": {"electrons_per_atom": 7.1, "centre_eV": -5.02, "lower_mark_eV": -5.1, "upper_mark_eV": -4.9}, "Ni 3d": {"electrons_per_atom": 8.9, "centre_eV": -1.98, "lower_mark_eV": -3.3, "upper_mark_eV": -1.0}, "Ga 4s": {"electrons_per_atom": 1.2, "centre_eV": -7.31, "lower_mark_eV": -8.6, "upper_mark_eV": -3.0}, "Ga 4p": {"electrons_per_atom": 2.5, "centre_eV": -3.23, "lower_mark_eV": -5.3, "upper_mark_eV": -0.7}}, "states_at_the_fermi_level_per_eV_per_atom": 0.37, "mean_states_per_eV_per_atom_in_ranges_from_the_fermi_level": {"−1.5 to 0 eV": 1.3, "−0.3 to 0 eV": 0.52, "0 to 0.3 eV": 0.57, "0 to 1.5 eV": 0.6}, "shares_at_the_fermi_level_percent": {"Ni 3d": 39, "Gd 5d": 29, "Ga 4p": 20, "Gd 4f": 1, "Ga 4s": 1, "the rest": 10}, "states_at_the_fermi_level_per_eV_per_atom_of_its_element": {"Gd 5d": 0.39, "Gd 4f": 0.016, "Ni 3d": 0.26, "Ga 4s": 0.018, "Ga 4p": 0.41}}, "ground_state": {"method": "r²SCAN", "program": "our DFT code", "energy_above_hull_meV_per_atom": 0, "magnetic_order": "ferromagnetic", "kind_of_order_is_decided_in_this_method": false}, "notes_on_the_results": {"notes": ["Within 1.5 eV of the Fermi level the density of states, per eV and atom and averaged over about 0.1 eV, is highest (2.86) at −1.20 eV. Within 1.5 eV of the Fermi level it is lowest (0.24) at +1.15 eV.", "The remaining notes are on the crystal's structure and ground state.", "The magnetic order is undecided, since the lowest states are too close to rank with confidence."]}, "run_times": {"this_property": ["Our DFT code, r²SCAN single point with density of states (22 atoms, 6×6×6 k-mesh, 11×11×11 k-mesh for the density of states, spin-polarised): 1.7 min on 16 vCPUs (AMD EPYC)."]}}